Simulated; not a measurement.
{"title": "The residual resistivity of IrAl (CsCl type) with Mg on sites of Al, 11.8 for each 100 of all its sites, which is 24% of its Al sites: a null result", "composition, at.%": {"Ir": 50.0, "Al": 38.2, "Mg": 11.8}, "the perfect crystal": "IrAl (CsCl type), Pm-3m (221)", "series": ["The residual resistivity of IrAl (CsCl type) with Mg on sites of Al", "The residual resistivity of IrAl (CsCl type) with defects, about 12 for each 100 of all the crystal's sites", "The residual resistivity of aluminides with Mg on sites of Al, about 12 for each 100 of all the crystal's sites"], "method": "The Kubo–Greenwood formula, summed by our own script on the levels and velocities of plane-wave PAW DFT in VASP 6.6.1, in r²SCAN, PBEsol and LDA, all on structures that PBEsol relaxed at 400 eV on 2×2×2 k-points. Each method has one self-consistent run on each cell, on 8 other inequivalent k-points, at 400 eV, with a Gaussian smearing of 0.1 eV and the PBE PAW datasets Mg, Al and Ir. The runs have no spin, and no moments were tried. A periodic cell conducts perfectly by itself, so each one's conductivity, as a mean over directions, was summed with an added scattering rate η of 0.1 to 0.5 eV (a Lorentzian's half width), and fitted to 1/(ρ + aη) + cη. The result is the cells' mean ρ, and the extrapolation is our own. The atoms are at rest, so it leaves out phonons, as well as grain boundaries, surfaces, spin–orbit coupling and localisation beyond the cell.", "structures found by": "Three supercells of different shapes each had 106 Ir and 106 Al sites. In each, 25 random Al atoms were replaced by Mg. Each cell was shaken and relaxed on the learned potential PET-MAD, and PBEsol then relaxed its atoms and its cell. The disorder is frozen in, and wasn't annealed. We didn't calculate whether the crystal would hold so much, or would hold it in this form, so a real film may instead have other defects, clusters or a second phase.", "our tests": "We compared about 680 of our results with about 3 defects for each 100 sites, in PBEsol, with the dilute limit by another method and program, which they needn't match exactly. In hosts with ample carriers, about 530 defects with no spin gave a median of 0.99 times that limit, with four fifths between 0.78 and 1.22 times, and all between 0.3 and 2.5. Another 70 weak scatterers, whose limit is under 5 µΩ·cm, gave 0.8 to 2.3 times, and 34 that were run with spin 0.2 to 1.9. In semimetals and other hosts with few carriers, 46 gave 0.1 to 3.3 times. That leaves out the cases that we call unresolved and ten whose guests lay in another place, and no larger amount was compared. The functionals share these errors, so their spread is no bound on them.", "lab check": "This method narrowly passed its lab check on crystals. r²SCAN (or PBEsol, for three with moments) was off by a factor of 1.32 on average, where our limit for passing is 1.35, against the measured residual resistivities of 21 crystals with 2 to 26% of vacancies or solutes. It gave 0.6 to 1.3 times the measured value, but 3.5 times for one nitride whose perfect crystal is unstable. It put in the right order all ten pairs that differ only in amount, and whose measured values differ by over 20%. None had interstitials or exchanged atoms, and none was of NiAl, TiN, Ru, Mo, Rh or Ir.", "results": {"r²SCAN": {"the residual resistivity, in µΩ·cm": null, "what the fit gave, which isn't to be taken as the resistivity, µΩ·cm": 3.3, "the same for the perfect crystal, which should give zero, µΩ·cm": 1.2, "states at the Fermi level, per eV and atom": 0.12, "the perfect crystal's states there": 0.18}, "PBEsol": {"the residual resistivity, in µΩ·cm": null, "what the fit gave, which isn't to be taken as the resistivity, µΩ·cm": 3.3, "the same for the perfect crystal, which should give zero, µΩ·cm": 2.0, "states at the Fermi level, per eV and atom": 0.13, "the perfect crystal's states there": 0.19}, "LDA": {"the residual resistivity, in µΩ·cm": null, "what the fit gave, which isn't to be taken as the resistivity, µΩ·cm": 3.3, "the same for the perfect crystal, which should give zero, µΩ·cm": 2.2, "states at the Fermi level, per eV and atom": 0.13, "the perfect crystal's states there": 0.19}}, "the relaxed cells, in PBEsol": {"density, g/cm³": 13.4, "the perfect crystal's density, g/cm³": 13.6, "swelling over the perfect crystal with as many sites, % by volume (unsure by 0.5 points or more)": 1.5, "the largest principal strain of any cell against the perfect crystal, at equal volumes, % (unsure by up to 2 points)": 0.2, "rms move of the atoms from their sites, Å": 0.04, "shortest and typical distance from an atom of the first element to the nearest of the second, Å": {"Mg–Mg": [2.96, 2.97], "Mg–Al": [2.97, 2.98], "Mg–Ir": [2.57, 2.61], "Al–Al": [2.99, 3.0], "Al–Ir": [2.52, 2.55], "Ir–Ir": [2.89, 2.95]}}, "the first cell": {"vectors, Å": [[-0.001, -12.022, 6.008], [3.005, -6.013, -12.022], [15.03, 3.007, 3.007]], "atoms, Å": [["Mg", 4.51, -13.51, -1.52], ["Mg", 4.51, -10.52, -4.5], ["Mg", 4.52, -7.52, -7.53], ["Mg", 4.51, -4.51, -4.48], ["Mg", 4.5, -4.48, -1.51], ["Mg", 4.5, -1.51, -1.49], ["Mg", 7.51, -10.51, 4.51], ["Mg", 7.51, -7.49, -4.51], ["Mg", 10.52, -13.53, -4.51], ["Mg", 7.5, -4.51, -4.51], ["Mg", 10.53, -10.52, -7.51], ["Mg", 7.54, -13.54, 1.49], ["Mg", 7.51, -1.5, 1.52], ["Mg", 10.52, -10.52, -1.5], ["Mg", 10.5, -1.5, -4.51], ["Mg", 13.54, -10.52, -4.5], ["Mg", 16.51, -10.51, -4.5], ["Mg", 13.52, -1.49, 1.52], ["Mg", 13.53, -1.51, 4.5], ["Mg", 13.52, 1.48, 1.5], ["Mg", 16.53, -10.52, -1.53], ["Mg", 16.53, -7.54, -4.53], ["Mg", 16.53, -4.49, -1.5], ["Mg", 16.53, -1.5, -4.49], ["Mg", 1.52, -4.53, -4.53], ["Al", 4.49, -10.5, -7.49], ["Al", 4.51, -16.54, -4.52], ["Al", 4.49, -13.51, -4.5], ["Al", 4.5, -10.54, -1.52], ["Al", 4.5, -10.51, 1.5], ["Al", 4.52, -10.54, 4.51], ["Al", 4.51, -7.51, -4.53], ["Al", 4.51, -7.5, -1.49], ["Al", 4.51, -7.5, 1.5], ["Al", 4.52, -7.51, 4.51], ["Al", 4.48, -4.51, -7.5], ["Al", 4.52, -4.51, 1.49], ["Al", 7.54, -10.52, -7.5], ["Al", 4.54, -13.55, 1.5], ["Al", 4.53, -1.51, 1.49], ["Al", 7.51, -16.53, -4.52], ["Al", 7.53, -13.53, -4.52], ["Al", 7.5, -13.52, -1.49], ["Al", 7.5, -10.5, -4.51], ["Al", 7.53, -10.52, -1.51], ["Al", 7.51, -10.54, 1.52], ["Al", 7.5, -7.52, -7.49], ["Al", 7.52, -7.52, -1.52], ["Al", 7.51, -7.51, 1.51], ["Al", 7.52, -7.51, 4.53], ["Al", 7.51, -4.51, -7.5], ["Al", 7.49, -4.5, -1.52], ["Al", 7.52, -4.48, 1.53], ["Al", 7.49, -1.47, -1.5], ["Al", 10.52, -7.54, -7.52], ["Al", 7.51, -10.52, 7.5], ["Al", 10.51, -13.5, -1.51], ["Al", 10.54, -10.54, -4.51], ["Al", 10.51, -10.54, 1.48], ["Al", 10.5, -10.52, 4.51], ["Al", 10.5, -7.51, -4.5], ["Al", 10.51, -7.53, -1.5], ["Al", 10.52, -7.51, 1.5], ["Al", 10.52, -7.52, 4.5], ["Al", 13.51, -13.51, -4.51], ["Al", 10.53, -4.51, -7.52], ["Al", 10.49, -4.48, -4.5], ["Al", 10.52, -4.51, -1.5], ["Al", 10.52, -4.51, 1.5], ["Al", 10.5, -4.51, 4.53], ["Al", 10.51, -1.5, -1.52], ["Al", 10.52, -1.51, 1.5], ["Al", 13.54, -7.51, -7.5], ["Al", 10.54, 1.5, 1.5], ["Al", 13.53, -13.53, -1.5], ["Al", 13.53, -10.52, -1.53], ["Al", 13.52, -10.52, 1.5], ["Al", 13.52, -10.52, 4.53], ["Al", 13.55, -7.53, -4.51], ["Al", 13.52, -7.51, -1.5], ["Al", 13.52, -7.51, 1.51], ["Al", 13.53, -7.52, 4.5], ["Al", 13.53, -7.52, 7.51], ["Al", 13.52, -4.51, -7.51], ["Al", 13.52, -4.51, -4.51], ["Al", 13.54, -4.5, -1.51], ["Al", 13.53, -4.48, 1.5], ["Al", 13.53, -4.48, 4.53], ["Al", 13.53, -1.5, -4.51], ["Al", 13.55, -1.5, -1.49], ["Al", 16.53, -4.54, -7.54], ["Al", 16.54, -13.51, -1.49], ["Al", 16.55, -10.54, 1.48], ["Al", 1.5, -13.54, 1.5], ["Al", 16.55, -7.51, -1.53], ["Al", 1.49, -10.52, -1.5], ["Al", 1.5, -10.51, 1.5], ["Al", 1.51, -10.53, 4.5], ["Al", 16.56, -4.51, -4.48], ["Al", 1.5, -7.51, -1.52], ["Al", 1.51, -7.52, 1.51], ["Al", 4.49, -13.53, -7.51], ["Al", 1.5, -4.5, -1.53], ["Al", 1.49, -4.51, 1.51], ["Al", 1.5, -1.5, -1.5], ["Al", 4.51, -7.52, -10.5], ["Ir", 0.09, -6.04, 2.98], ["Ir", 0.01, -12.01, 6.0], ["Ir", 3.06, -15.09, -6.04], ["Ir", 3.04, -15.06, -3.05], ["Ir", 3.07, -12.04, -6.01], ["Ir", 2.96, -12.0, -2.97], ["Ir", 2.97, -11.97, 0.03], ["Ir", 2.97, -11.97, 2.99], ["Ir", 3.02, -9.0, -9.04], ["Ir", 3.0, -9.03, -6.0], ["Ir", 2.99, -9.03, -2.93], ["Ir", 3.0, -9.01, 0.02], ["Ir", 3.01, -9.0, 3.01], ["Ir", 3.0, -6.02, -9.09], ["Ir", 3.03, -6.03, -6.04], ["Ir", 3.0, -6.06, -2.94], ["Ir", 3.0, -6.03, 0.05], ["Ir", 3.03, -6.01, 3.02], ["Ir", 3.0, -2.93, -6.01], ["Ir", 2.95, -2.94, -3.0], ["Ir", 2.97, -3.01, 0.06], ["Ir", 2.97, 0.02, 0.01], ["Ir", 6.02, -15.03, -6.04], ["Ir", 6.04, -15.05, -3.07], ["Ir", 6.04, -12.06, -6.04], ["Ir", 6.06, -12.03, -3.02], ["Ir", 6.0, -11.95, -0.01], ["Ir", 5.97, -11.98, 2.98], ["Ir", 6.04, -9.06, -9.03], ["Ir", 6.04, -9.06, -6.03], ["Ir", 6.01, -9.03, -2.94], ["Ir", 6.0, -9.01, 0.01], ["Ir", 5.99, -8.98, 2.98], ["Ir", 5.96, -9.01, 6.0], ["Ir", 6.04, -6.0, -9.06], ["Ir", 6.02, -6.01, -6.08], ["Ir", 6.02, -6.07, -2.94], ["Ir", 6.05, -6.04, 0.04], ["Ir", 6.0, -6.03, 2.99], ["Ir", 6.02, -3.0, -6.08], ["Ir", 6.05, -2.97, -2.97], ["Ir", 6.05, -3.04, 0.04], ["Ir", 5.97, -3.0, 3.02], ["Ir", 5.98, 0.03, 0.04], ["Ir", 9.0, -15.06, -3.01], ["Ir", 8.98, -12.02, -6.01], ["Ir", 8.97, -12.03, -3.02], ["Ir", 8.99, -11.99, -0.03], ["Ir", 9.04, -11.99, 3.03], ["Ir", 9.03, -9.02, -5.99], ["Ir", 9.01, -9.02, -3.0], ["Ir", 8.98, -8.98, 0.03], ["Ir", 9.04, -8.98, 2.98], ["Ir", 9.07, -9.02, 6.01], ["Ir", 8.99, -5.99, -8.99], ["Ir", 9.08, -6.01, -6.05], ["Ir", 9.08, -6.01, -2.95], ["Ir", 9.02, -6.01, 0.01], ["Ir", 9.05, -6.03, 2.97], ["Ir", 9.06, -3.02, -6.1], ["Ir", 9.05, -3.02, -2.92], ["Ir", 9.04, -3.03, 0.0], ["Ir", 9.06, -3.0, 3.01], ["Ir", 9.05, -0.01, 0.02], ["Ir", 12.04, -15.06, -2.99], ["Ir", 12.05, -12.05, -6.04], ["Ir", 12.04, -12.05, -2.98], ["Ir", 12.06, -12.02, 0.0], ["Ir", 12.04, -11.99, 3.02], ["Ir", 12.01, -8.96, -6.0], ["Ir", 12.01, -8.96, -3.0], ["Ir", 12.03, -8.99, 0.03], ["Ir", 12.02, -9.02, 3.0], ["Ir", 12.01, -9.01, 5.98], ["Ir", 12.02, -6.0, -8.98], ["Ir", 12.02, -6.0, -5.99], ["Ir", 12.02, -6.0, -3.0], ["Ir", 12.01, -6.01, 0.0], ["Ir", 12.04, -6.02, 2.98], ["Ir", 12.04, -6.06, 5.94], ["Ir", 12.05, -3.03, -6.03], ["Ir", 12.04, -3.02, -2.99], ["Ir", 11.99, -3.03, -0.03], ["Ir", 11.98, -3.07, 2.99], ["Ir", 11.97, -0.01, -0.05], ["Ir", 11.94, 0.02, 3.02], ["Ir", 15.01, -15.02, -3.0], ["Ir", 15.02, -12.11, -2.99], ["Ir", 14.99, -12.02, 0.0], ["Ir", 14.97, -11.96, 2.99], ["Ir", 14.98, -9.02, -6.07], ["Ir", 14.97, -8.97, -2.94], ["Ir", 15.0, -9.0, 0.04], ["Ir", 15.02, -9.0, 3.01], ["Ir", 15.04, -8.99, 5.98], ["Ir", 14.98, -5.96, -6.0], ["Ir", 14.97, -6.01, -3.0], ["Ir", 14.99, -6.04, 0.03], ["Ir", 15.03, -6.02, 3.0], ["Ir", 15.06, -6.04, 5.97], ["Ir", 15.02, -3.02, -6.05], ["Ir", 14.95, -3.02, -3.04], ["Ir", 14.99, -3.03, 0.02], ["Ir", 15.08, -3.06, 3.0], ["Ir", 15.03, 0.03, -0.03], ["Ir", 15.1, 0.02, 3.02]]}, "notes_on_the_results": {"doubts": ["This method couldn't resolve the resistivity, so none is given. The perfect crystal should give zero, but on average over the functionals it gives over half as much as these cells, as the fit can take low transitions between a crystal's own bands for scattering."]}, "run_times": ["relaxations with the learned potential PET-MAD, and not DFT, 4 runs (212 atoms): 17 to 33 s each on 4 vCPUs (AMD EPYC, Intel Xeon).", "PBEsol relaxation, in VASP, 4 runs (212 atoms): 725 to 1,034 s each on 32 vCPUs (AMD EPYC).", "r²SCAN single point with optical matrix elements, in VASP, 6 runs (212 atoms): 1,702 to 4,600 s each on 32 vCPUs (AMD EPYC, Intel Xeon).", "PBEsol single point with optical matrix elements, in VASP, 6 runs (212 atoms): 1,143 to 1,671 s each on 32 vCPUs (AMD EPYC, Intel Xeon).", "LDA single point with optical matrix elements, in VASP, 6 runs (212 atoms): 776 to 1,659 s each on 32 vCPUs (AMD EPYC, Intel Xeon)."]}